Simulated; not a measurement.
{"property": "segregation of a dopant, solute or vacancy to a planar fault", "host": "Al", "host_structure": "fcc", "fault": "intrinsic stacking fault on (1 1 1)", "guest": "Se on a site of Al", "series": ["Guests on sites of Al at the intrinsic stacking fault on (1 1 1) in fcc Al"], "definition": "A segregation energy is that of the cell with the guest at a site, less that with it at the reference, 12.7 Å from the fault's middle. A negative one means that the fault binds the guest.", "method": "r²SCAN in VASP 6.6.1, with plane waves and PAW, in a fixed periodic cell of 132 sites, in which the faults lie 25 Å apart and the guest 9.8 Å from its images. The learned potential PET-MAD, which knows no charge, relaxed 15 starts, with the guest or its neighbours pushed off each site. r²SCAN relaxed every atom, from each ideal site and from a form off it, with no shake to break a start's symmetry. It took the PAW files Al and Se, and our own optimiser moved the atoms. Any Bader charges are critic2's, on VASP's grid, and any moments are within the PAW spheres. The plane waves had a cutoff of 350 eV, with Gaussian smearing of 0.2 eV, and energies are taken to zero width. It was relaxed on 4×4×1 k-points, and its energy is on 10×10×3. Each final structure was run with and without spin, on the coarser mesh, and the lower state kept. PBEsol and RPBE repeated the main sites as single points on r²SCAN's structures, at 350 and 350 eV. The structures were scaled by 1.007 for PBEsol and 1.018 for RPBE, which brings the pure host to that functional's own volume. There is no spin–orbit coupling, and no vibration or temperature. Neighbours are listed out to 3.44 Å, or to 1.22 times the nearest one's distance if that is more. The clean fault's and the perfect crystal's values are from smaller cells, with their own meshes and cutoffs.", "known_errors": "No segregation energy has been checked directly. The changes that they imply in an intrinsic fault's energy missed their check against four measured alloys of Cu and Ag, with 5 to 10% of solute: all fell, as measured, but the median error was 75% (8 mJ/m²), and the three of Cu fell too far. Wider or longer cells, or denser k-meshes, moved the energies of ten substitutional solutes in nonmagnetic elemental metals by 0.005 eV (5%) on average, and at most by 0.02. Larger cells weren't tried in compounds. A search with three times the starts and no symmetry changed one of 13 cases drawn at random, none of them an interstitial, by over 0.01 eV. That was Ni in TiN, by 0.06, which can leave its site in several directions. A metal's expansion is an estimate, corrected by the finer mesh's stress and a guessed stiffness, and can differ by 0.05 Å from its relaxed structure's. Any checks and tests that are quoted were made in another program, our DFT code, on like cells. On six nonmagnetic solutes in metals, the two programs' segregation energies differed on average by 0.005 eV (6%) in r²SCAN, and 0.006 (9%) in PBEsol and RPBE.", "doubts": ["Some of these results are doubtful; see the notes after them."], "segregation_energy_on_the_site_nearest_the_fault's_middle_eV": {"r2SCAN": -0.148, "PBEsol": -0.13, "RPBE": -0.133}, "agreement": "The methods agree on the sign. They span 0.018, or 13% of their mean size.", "sites": [{"height_ang": -1.17, "segregation_energy_eV": {"r2SCAN": -0.148, "PBEsol": -0.13, "RPBE": -0.133}, "r2SCAN": {"without_the_guest": {"stacking": "hexagonal", "neighbours_ang": "6 Al at 2.821, 3 Al at 2.832, 3 Al at 2.846"}, "neighbours_ang": "2 Al at 2.777, 1 Al at 2.799, 2 Al at 2.857, 2 Al at 2.876, 2 Al at 2.893, 2 Al at 2.992, 1 Al at 3.011", "move_off_the_site_ang": 0.15, "bader_charge_e": -1.5, "segregation_on_the_coarser_mesh_eV": -0.069}}, {"height_ang": -3.48, "segregation_energy_eV": {"r2SCAN": -0.036, "PBEsol": -0.026, "RPBE": -0.027}, "r2SCAN": {"without_the_guest": {"stacking": "cubic", "neighbours_ang": "3 Al at 2.816, 6 Al at 2.821, 3 Al at 2.832"}, "neighbours_ang": "2 Al at 2.766, 1 Al at 2.776, 1 Al at 2.861, 2 Al at 2.867, 2 Al at 2.880, 1 Al at 2.885, 2 Al at 2.990, 1 Al at 2.999", "move_off_the_site_ang": 0.15, "bader_charge_e": -1.5, "segregation_on_the_coarser_mesh_eV": 0.026}}, {"height_ang": -5.78, "segregation_energy_eV": {"r2SCAN": -0.022}, "r2SCAN": {"without_the_guest": {"stacking": "cubic", "neighbours_ang": "3 Al at 2.816, 9 Al at 2.821"}, "neighbours_ang": "2 Al at 2.800, 1 Al at 2.804, 3 Al at 2.866, 3 Al at 2.873, 2 Al at 2.961, 1 Al at 2.964", "move_off_the_site_ang": 0.12, "bader_charge_e": -1.5, "segregation_on_the_coarser_mesh_eV": -0.001}}, {"height_ang": -10.39, "segregation_energy_eV": {"r2SCAN": 0.02}, "r2SCAN": {"without_the_guest": {"stacking": "cubic", "neighbours_ang": "12 Al at 2.822"}, "neighbours_ang": "6 Al at 2.868, 6 Al at 2.875", "move_off_the_site_ang": 0.0, "bader_charge_e": -1.5, "segregation_on_the_coarser_mesh_eV": 0.031}}, {"height_ang": -12.69, "role": "the reference", "stands_at_eV": 0.0, "r2SCAN": {"without_the_guest": {"stacking": "cubic", "neighbours_ang": "12 Al at 2.822"}, "neighbours_ang": "2 Al at 2.854, 1 Al at 2.862, 3 Al at 2.869, 4 Al at 2.877, 1 Al at 2.880, 1 Al at 2.885", "move_off_the_site_ang": 0.01, "bader_charge_e": -1.5}}], "change_in_the_fault's_energy_for_each_percent_of_those_sites_mJ_per_m2": {"about": "It's an estimate for dilute guests spread at random, with no segregation. One part sums the energies on the 6 atomic planes of Al nearest the fault, and is uncertain by about 2.8, from the reference alone. The other is from the clean fault's energies in our DFT code under biaxial strains of ±2%, as each per cent changes the lattice by +0.126%, taken as alike along all axes.", "r2SCAN": -9.6, "its_parts": {"from_the_sites": -9.6, "from_the_lattice": 0.0}}, "relaxation_volume_at_the_reference_from_the_cell's_pressure_r2SCAN_ang3": 6.0, "clean_fault_r2SCAN": {"energy_mJ_per_m2": 161, "expansion_along_the_normal_ang": 0.05, "volume_for_each_site_ang3": 15.9}, "perfect_crystal_r2SCAN": {"space_group": "Fm-3m (225)", "unstrained_cell_to_which_the_indices_refer": {"a_ang": 3.989, "b_ang": 3.989, "c_ang": 3.989, "alpha": 90.0, "beta": 90.0, "gamma": 90.0}, "bulk_modulus_at_fixed_shape_and_sites_GPa": 93}, "structures_r2SCAN": {"about": "The atoms are those nearest the guest, in Å from it, with z along the fault's normal.", "cell_ang": [[8.462, -4.885, 0.0], [0.0, 9.771, 0.0], [0.0, 0.0, 25.387]], "at_a_height_of_-1.17_ang": ["Se 0.000 0.000 0.000", "Al 0.022 -1.674 -2.216", "Al -1.439 0.856 -2.216", "Al 1.482 0.856 -2.214", "Al -1.396 -2.487 0.155", "Al -2.852 0.035 0.155", "Al 1.439 -2.485 0.156", "Al -1.433 2.488 0.156", "Al 1.475 2.484 0.156", "Al 2.888 0.035 0.156", "Al 0.021 -1.640 2.502", "Al -1.410 0.838 2.502", "Al 1.453 0.839 2.500", "Al -2.780 -1.605 -2.156", "Al 2.821 -1.604 -2.154", "Al 0.021 3.245 -2.154", "Al -2.775 -1.602 2.467", "Al 2.816 -1.602 2.466", "Al 0.021 3.239 2.466", "Al -1.386 -0.800 -4.477", "Al 0.021 1.638 -4.477", "Al 1.429 -0.800 -4.477", "Al 0.020 0.012 4.795", "Al 1.428 -4.086 -2.166", "Al -2.825 3.279 -2.166", "Al -4.190 -2.419 0.158", "Al 0.022 -4.895 0.158", "Al -4.228 2.466 0.158", "Al 1.426 -4.086 2.492", "Al -2.826 3.278 2.492"], "at_the_reference": ["Se 0.000 0.000 0.000", "Al 1.422 -2.473 -0.001", "Al 2.856 0.011 -0.001", "Al -1.445 -2.470 0.001", "Al 1.420 2.492 0.000", "Al 1.428 -0.821 2.349", "Al -0.011 -1.649 -2.349", "Al 1.427 0.843 -2.349", "Al -2.875 0.012 -0.001", "Al -1.449 -0.821 2.348", "Al -1.443 2.490 -0.001", "Al -0.010 1.671 2.346", "Al -1.450 0.843 -2.347", "Al 2.789 -1.605 -2.298", "Al -0.010 -3.225 2.297", "Al 2.790 1.626 2.296", "Al -2.811 -1.605 -2.298", "Al -0.011 3.246 -2.297", "Al -2.811 1.626 2.296", "Al 4.219 -2.432 -0.001", "Al -0.012 -4.874 -0.001", "Al 1.396 -4.077 -2.309", "Al 2.827 -3.254 2.308", "Al 1.397 -0.801 -4.628", "Al -0.010 -1.618 4.627", "Al 1.398 0.822 4.627", "Al -1.419 -0.800 -4.627", "Al -1.418 0.822 4.627", "Al -0.011 1.638 -4.628", "Al -1.419 4.099 2.308"]}, "notes_on_the_results": {"doubts": ["The lowest form found isn't the same at every site, so a lower one may have been missed at some."]}, "run_times": ["r²SCAN relaxation of the perfect crystal, in VASP (1 atoms): 258 s on 16 vCPUs (AMD EPYC).", "r²SCAN relaxation of a fault, with single points of it and of the perfect crystal, in VASP (11 atoms): 968 s on 32 vCPUs (AMD EPYC).", "a search of a guest's sites and forms on the learned potential PET-MAD (132 atoms): 52 s on 16 vCPUs (AMD EPYC).", "r²SCAN runs of the wide cell without a guest, in VASP, 2 runs (132 atoms): 2,404 to 4,060 s each on 32 vCPUs (AMD EPYC).", "r²SCAN relaxation and single point of a guest at one site, in VASP, 10 runs (132 atoms): 2,389 to 16,421 s each on 32 vCPUs (AMD EPYC, Intel Xeon).", "PBEsol search for the perfect crystal's volume, in VASP (1 atoms): 50 s on 16 vCPUs (AMD EPYC).", "PBEsol single points on r²SCAN's structures, in VASP, 3 runs (132 atoms): 5,206 to 10,915 s each on 32 vCPUs (AMD EPYC).", "RPBE search for the perfect crystal's volume, in VASP (1 atoms): 55 s on 16 vCPUs (AMD EPYC).", "RPBE single points on r²SCAN's structures, in VASP, 3 runs (132 atoms): 4,273 to 8,478 s each on 32 vCPUs (AMD EPYC)."]}